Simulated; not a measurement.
{"material": "amorphous SiO₂/largely crystalline HfO₂ with an oxide layer of Ta", "family": "dipole layers between amorphous silica and largely crystalline hafnia", "design": {"dopant": "Ta", "codopant": null, "share": 50}, "added_cations_1e14_per_cm2": {"Ta": 7.26}, "method": "Learned potentials made this structure. NEP89 quenched the two films, and PET-MAD relaxed them, and then, with every mass set to 25 u, melted the middle of the stack at 5000 K, held it at 3200 K for 4.5 ps, cooled it to 1400 K in 9 ps and then to 100 K, and relaxed it. r²SCAN at 500 eV (PAW, Γ point, dipole correction) then relaxed it for up to 12 steps, towards 0.12 eV/Å. Atoms tagged 0 stayed where the potentials put them, and those tagged 2 moved as one body. The undoped stacks' and crystalline oxides' values were calculated beforehand in the DFT code, with the same PAW files. A threshold shift is the vacuum step of a blank, which is the same stack with a layer of HfO₂, less this stack's.", "check_against_measurements": "This method missed its check: for six elements, differences between mean shifts were 0.32 V off, where 0.25 was allowed and predicting no change gives 0.44. That supports a large change's direction, and not its size. The other quantities are unchecked.", "limits": "There is no silicon channel, gate metal or fixed charge, and the layer was put at the interface by hand. The potentials have no explicit long-range electrostatics. PET-MAD's energies favour large dipoles more than r²SCAN's do, so it probably exaggerates differences between layers. The slab's free faces can set its gap. The melt's height is fixed by an assumed volume for each oxide, which the added thickness mostly repeats.", "note": "This is one small glass. Its step scatters from glass to glass by 0.6 to 1.2 V, depending on the layer, so only the mean of many is a prediction. A state's shares are as the DFT code divides it among the atoms, and another division would give other shares.", "zero_of_the_shifts": "The blank only adds HfO₂ to HfO₂, which should shift nothing, yet its vacuum step lies 0.26 ± 0.05 V from that of the stack with no layer, for an unknown cause. So the zero of these shifts is unsure by about that much, and those from the blank were mostly more negative than the measured ones. This layer's mean shift is negative from the blank and positive from the stack with no layer, so the calculation doesn't show which way it moves a threshold.", "threshold_shift_of_all_cells_V": {"mean": -0.119, "standard_error": 0.067, "cells": 127, "mean_from_the_stack_with_no_layer": 0.142}, "r2SCAN": {"vacuum_step_hafnia_less_silica_eV": -1.992, "slab_gap_eV": 4.077, "highest_filled_state_shares": {"O": 0.95, "Si": 0.0, "Hf": 0.02, "Ta": 0.02}, "lowest_empty_state_shares": {"O": 0.34, "Si": 0.01, "Hf": 0.03, "Ta": 0.62}, "threshold_shift_V": 0.569, "largest_force_left_eV_per_angstrom": 0.051, "dopants": {"Ta": {"effective_coordination_number": 4.94, "oxygen_bond_angstrom": 1.93, "share_of_its_oxygens_on_Si": 0.27, "share_of_its_oxygens_on_Hf": 0.43}}, "Si_O_Si_bridges": 44, "oxygens_on_one_Si": 8, "O_O_bonds": 0}, "structure_from_the_learned_potentials": {"cell_angstrom": [10.5, 10.5, 30.0], "elements": "O O Si O O O O O O Si Si O Si Si Si O O O Si O O O Si O O O Si Si O O Si O O O Si O Si O O Si O O O O O Si O Si O Si Si O O Si Si Si O O O O O Si O O O O Si Si O O O O Hf Hf O Hf O O Hf O Hf O O Hf Hf O Hf O Hf O O O O O O Hf O O O O O Hf O Hf O O Hf Hf O O Hf O O O O O O O O O Hf O O O O Hf O O Hf Hf Hf O O Hf O Hf Hf O O O O O Hf O O O Ta O Ta Ta Ta O O O O O O O Ta Ta O O Ta O O O O O O O Ta O", "tags": "1000010001111101010001000001111010010001110111011001110010010001001010101112121211112221212222111111221111212121222121221211221211112222222211221111111111111111111111111111", "positions_angstrom": [[5.218, 4.43, 10.272], [2.27, 1.735, 8.499], [4.449, 5.534, 6.301], [8.019, 7.15, 5.309], [8.524, 3.012, 6.533], [0.777, 4.554, 10.535], [5.318, 6.712, 5.56], [0.569, 9.319, 8.749], [6.514, 10.289, 7.799], [2.49, 0.67, 9.789], [8.767, 6.284, 11.212], [5.833, 8.807, 9.862], [10.301, 1.092, 11.665], [2.636, 8.134, 14.736], [6.81, 8.898, 8.616], [8.88, 0.224, 11.844], [5.598, 1.404, 5.936], [8.334, 9.054, 9.231], [6.651, 0.181, 6.201], [6.735, 7.722, 7.506], [9.37, 0.597, 7.952], [4.035, 0.718, 13.578], [8.494, 4.187, 7.646], [1.124, 5.967, 8.424], [9.398, 8.479, 7.0], [2.342, 7.92, 7.278], [1.857, 1.486, 6.911], [9.858, 3.807, 10.236], [3.633, 0.997, 10.864], [8.874, 6.226, 12.812], [7.338, 0.102, 12.392], [7.057, 4.287, 8.346], [3.785, 5.31, 12.359], [2.818, 5.676, 6.207], [5.484, 4.293, 8.691], [2.316, 6.77, 10.729], [4.62, 2.615, 6.434], [8.17, 0.663, 5.764], [8.886, 5.684, 7.23], [6.231, 8.059, 11.241], [2.677, 7.651, 13.186], [6.398, 4.664, 12.677], [1.88, 10.378, 6.679], [7.347, 6.962, 10.82], [9.767, 2.4, 10.931], [1.003, 6.096, 10.048], [4.791, 5.529, 7.896], [3.369, 6.826, 11.984], [4.804, 7.519, 11.722], [1.972, 9.331, 7.912], [1.638, 6.504, 6.958], [7.193, 0.604, 13.962], [1.572, 7.067, 15.411], [5.008, 4.348, 11.886], [9.27, 1.555, 6.629], [6.573, 7.714, 5.887], [10.122, 6.888, 10.492], [0.367, 1.914, 6.352], [4.869, 4.063, 5.701], [8.642, 4.744, 10.728], [4.868, 2.918, 8.035], [9.285, 6.987, 6.347], [3.149, 9.836, 8.904], [4.528, 2.906, 12.339], [9.59, 3.572, 8.674], [6.321, 9.27, 5.414], [4.568, 1.319, 12.159], [9.541, 9.507, 8.256], [1.086, 0.556, 10.747], [3.066, 2.214, 6.114], [3.358, 0.757, 17.08], [0.346, 6.641, 5.956], [4.858, 4.232, 20.546], [8.325, 4.094, 20.563], [10.18, 0.376, 21.03], [3.171, 0.666, 23.154], [4.991, 0.574, 19.187], [8.42, 9.758, 22.675], [4.954, 9.559, 20.537], [6.669, 7.353, 24.689], [10.209, 1.601, 19.403], [7.122, 4.384, 15.626], [10.156, 3.076, 20.848], [6.875, 1.411, 19.136], [10.17, 5.914, 23.165], [3.166, 4.54, 24.639], [8.424, 3.249, 24.262], [2.141, 4.698, 16.779], [4.922, 8.501, 24.259], [6.674, 8.36, 20.747], [1.422, 7.03, 22.873], [4.919, 1.785, 22.868], [4.921, 7.032, 22.871], [3.168, 9.79, 24.622], [4.882, 8.126, 18.983], [8.478, 9.36, 20.587], [6.499, 3.023, 20.41], [1.458, 8.036, 19.008], [6.794, 0.35, 20.975], [8.597, 7.723, 19.226], [10.169, 7.352, 24.688], [3.17, 5.913, 23.165], [10.297, 8.334, 20.846], [1.466, 4.099, 20.565], [1.338, 0.288, 19.009], [3.232, 3.035, 20.656], [6.67, 5.916, 23.162], [3.083, 1.504, 19.041], [10.174, 2.1, 24.682], [6.672, 1.366, 17.041], [8.42, 8.504, 24.26], [4.128, 8.082, 15.41], [8.425, 4.508, 22.682], [1.424, 1.784, 22.863], [1.416, 9.756, 22.675], [1.352, 2.768, 18.981], [6.673, 9.796, 24.631], [3.132, 0.376, 20.921], [4.926, 9.757, 22.676], [10.175, 4.542, 24.64], [1.47, 9.521, 20.566], [3.17, 2.096, 24.689], [6.641, 5.578, 21.047], [7.969, 5.208, 18.976], [4.916, 4.506, 22.683], [4.92, 3.249, 24.264], [8.522, 0.151, 19.004], [6.671, 4.543, 24.633], [3.227, 6.925, 19.511], [6.62, 6.851, 19.34], [8.386, 4.992, 16.996], [4.849, 5.63, 19.096], [8.419, 7.033, 22.871], [10.172, 0.665, 23.156], [6.67, 2.103, 24.685], [1.421, 8.5, 24.26], [6.67, 0.667, 23.157], [3.173, 7.35, 24.691], [10.17, 9.794, 24.63], [8.422, 1.784, 22.869], [3.202, 8.359, 20.891], [4.29, 3.173, 18.3], [1.423, 3.249, 24.261], [1.421, 4.505, 22.68], [1.544, 5.626, 19.293], [0.803, 4.258, 14.41], [10.254, 2.566, 14.757], [6.94, 6.7, 17.269], [0.6, 5.472, 15.803], [7.785, 5.043, 13.918], [10.4, 6.89, 19.38], [6.107, 0.915, 11.712], [3.925, 2.808, 15.388], [6.635, 6.751, 14.343], [10.158, 6.139, 17.597], [3.243, 5.616, 21.091], [4.76, 5.672, 16.2], [10.035, 5.639, 20.856], [7.524, 0.35, 15.773], [2.992, 0.934, 15.288], [0.216, 1.493, 13.18], [9.211, 5.891, 15.302], [5.847, 7.34, 15.829], [9.261, 1.046, 15.726], [9.895, 3.692, 16.444], [6.876, 9.103, 16.026], [8.814, 3.425, 13.797], [6.915, 9.039, 12.334], [2.209, 9.68, 14.932], [8.53, 2.704, 18.939], [3.897, 4.099, 16.68], [1.414, 1.835, 15.464]]}, "structure_after_r2SCAN": {"cell_angstrom": [10.5, 10.5, 30.0], "elements": "O O Si O O O O O O Si Si O Si Si Si O O O Si O O O Si O O O Si Si O O Si O O O Si O Si O O Si O O O O O Si O Si O Si Si O O Si Si Si O O O O O Si O O O O Si Si O O O O Hf Hf O Hf O O Hf O Hf O O Hf Hf O Hf O Hf O O O O O O Hf O O O O O Hf O Hf O O Hf Hf O O Hf O O O O O O O O O Hf O O O O Hf O O Hf Hf Hf O O Hf O Hf Hf O O O O O Hf O O O Ta O Ta Ta Ta O O O O O O O Ta Ta O O Ta O O O O O O O Ta O", "tags": "1000010001111101010001000001111010010001110111011001110010010001001010101112121211112221212222111111221111212121222121221211221211112222222211221111111111111111111111111111", "positions_angstrom": [[5.268, 4.388, 10.281], [2.27, 1.735, 8.499], [4.449, 5.534, 6.301], [8.019, 7.15, 5.309], [8.524, 3.012, 6.533], [0.885, 4.44, 10.484], [5.318, 6.712, 5.56], [0.569, 9.319, 8.749], [6.514, 10.289, 7.799], [2.586, 0.669, 9.752], [8.897, 6.209, 11.204], [5.86, 8.726, 9.872], [10.435, 0.947, 11.568], [2.957, 7.893, 14.71], [6.81, 8.898, 8.616], [9.028, 0.076, 11.741], [5.598, 1.404, 5.936], [8.333, 9.06, 9.23], [6.651, 0.181, 6.201], [6.735, 7.722, 7.506], [9.37, 0.597, 7.952], [4.268, 0.477, 13.413], [8.494, 4.187, 7.646], [1.124, 5.967, 8.424], [9.398, 8.479, 7.0], [2.342, 7.92, 7.278], [1.857, 1.486, 6.911], [9.952, 3.711, 10.222], [3.783, 1.003, 10.764], [9.02, 6.192, 12.803], [7.499, -0.04, 12.306], [7.057, 4.287, 8.346], [3.959, 5.153, 12.433], [2.818, 5.676, 6.207], [5.484, 4.293, 8.691], [2.471, 6.58, 10.72], [4.62, 2.615, 6.434], [8.17, 0.663, 5.764], [8.886, 5.684, 7.23], [6.352, 7.929, 11.193], [2.868, 7.507, 13.141], [6.618, 4.49, 12.62], [1.88, 10.378, 6.679], [7.491, 6.87, 10.745], [9.907, 2.278, 10.872], [1.112, 5.995, 10.045], [4.791, 5.529, 7.896], [3.534, 6.642, 11.963], [4.974, 7.307, 11.688], [1.972, 9.331, 7.912], [1.638, 6.504, 6.958], [7.41, 0.437, 13.885], [1.951, 6.784, 15.396], [5.18, 4.221, 11.897], [9.27, 1.555, 6.629], [6.573, 7.714, 5.887], [10.256, 6.803, 10.512], [0.367, 1.914, 6.352], [4.869, 4.063, 5.701], [8.776, 4.637, 10.821], [4.868, 2.918, 8.035], [9.285, 6.987, 6.347], [3.149, 9.836, 8.904], [4.746, 2.761, 12.336], [9.59, 3.572, 8.674], [6.321, 9.27, 5.414], [4.766, 1.195, 12.04], [9.541, 9.507, 8.256], [1.23, 0.455, 10.689], [3.066, 2.214, 6.114], [3.796, 0.449, 16.936], [0.346, 6.641, 5.956], [5.33, 3.681, 20.39], [8.813, 3.565, 20.411], [10.678, -0.193, 20.884], [3.674, 0.068, 23.013], [5.474, 0.068, 19.043], [8.923, 9.16, 22.534], [5.442, 9.036, 20.385], [7.172, 6.755, 24.548], [10.71, 1.074, 19.282], [7.467, 4.092, 15.498], [10.664, 2.525, 20.734], [7.373, 0.894, 19.021], [10.673, 5.316, 23.024], [3.669, 3.942, 24.498], [8.926, 2.651, 24.121], [2.538, 4.323, 16.646], [5.424, 7.903, 24.118], [7.147, 7.826, 20.622], [1.924, 6.432, 22.732], [5.422, 1.186, 22.728], [5.424, 6.434, 22.73], [3.671, 9.192, 24.481], [5.361, 7.638, 18.81], [8.968, 8.822, 20.443], [6.975, 2.485, 20.276], [1.964, 7.518, 18.876], [7.287, -0.206, 20.836], [9.086, 7.196, 19.142], [10.672, 6.754, 24.547], [3.673, 5.315, 23.024], [10.811, 7.784, 20.725], [1.956, 3.552, 20.429], [1.854, -0.228, 18.884], [3.709, 2.475, 20.563], [7.172, 5.318, 23.021], [3.575, 1.011, 18.912], [10.677, 1.501, 24.541], [7.11, 1.056, 16.958], [8.923, 7.906, 24.119], [4.471, 7.802, 15.317], [8.928, 3.91, 22.541], [1.927, 1.186, 22.722], [1.919, 9.157, 22.534], [1.833, 2.261, 18.837], [7.176, 9.198, 24.49], [3.639, -0.186, 20.792], [5.429, 9.158, 22.535], [10.678, 3.944, 24.499], [1.98, 8.984, 20.422], [3.673, 1.498, 24.548], [7.151, 5.014, 20.916], [8.427, 4.685, 18.819], [5.419, 3.908, 22.542], [5.423, 2.651, 24.123], [9.003, -0.387, 18.856], [7.174, 3.944, 24.492], [3.72, 6.4, 19.377], [7.103, 6.335, 19.236], [8.77, 4.702, 16.826], [5.359, 5.136, 18.989], [8.922, 6.435, 22.73], [10.675, 0.066, 23.014], [7.173, 1.504, 24.544], [1.924, 7.901, 24.119], [7.173, 0.069, 23.016], [3.676, 6.752, 24.55], [10.673, 9.196, 24.489], [8.925, 1.186, 22.728], [3.71, 7.805, 20.759], [4.689, 2.781, 18.232], [1.926, 2.65, 24.12], [1.924, 3.906, 22.539], [2.019, 5.111, 19.183], [1.16, 3.979, 14.267], [10.584, 2.308, 14.635], [7.392, 6.362, 17.178], [1.004, 5.161, 15.69], [8.083, 4.803, 13.799], [10.904, 6.374, 19.285], [6.3, 0.791, 11.596], [4.383, 2.512, 15.315], [6.918, 6.477, 14.353], [10.61, 5.738, 17.477], [3.734, 5.056, 20.94], [5.123, 5.407, 16.24], [10.509, 5.08, 20.72], [7.894, 0.061, 15.642], [3.346, 0.685, 15.16], [0.439, 1.249, 13.068], [9.61, 5.592, 15.172], [6.184, 7.086, 15.838], [9.631, 0.741, 15.559], [10.258, 3.37, 16.318], [7.266, 8.815, 15.944], [9.159, 3.224, 13.667], [7.039, 8.907, 12.283], [2.536, 9.432, 14.939], [9.031, 2.159, 18.869], [4.313, 3.773, 16.629], [1.782, 1.601, 15.322]]}, "run_times": ["melt and quench of 2 cells with the learned potential PET-MAD, 64 runs (172 atoms): 2,169 to 5,211 s each on 4 vCPUs (AMD EPYC, Intel Xeon).", "r²SCAN relaxation, 128 runs (172 atoms): 123 to 933 s each on 16 vCPUs (AMD EPYC, Intel Xeon).", "HSE06 single point, 4 runs (172 atoms): 501 to 856 s each on 16 vCPUs (AMD EPYC, Intel Xeon)."]}